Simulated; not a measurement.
{"formula": "Y4Ni3Al", "space_group": "Pmm2", "property": "electric field gradients and quadrupole couplings", "method": {"name": "r²SCAN", "program": "our DFT code", "known_error": "In our tests on 74 crystals, 83 quadrupole couplings of various elements lay typically 10% from the measured ones, and within 25% four times in five, though small ones can be far off."}, "notes": ["The gradients are for atoms at rest. Vzz is the tensor's principal value of largest size. A coupling is the size of eQVzz/h, for the isotope's tabulated quadrupole moment Q (Stone, IAEA, INDC(NDS)-0833, 2021). A site's number counts its element's sites in the structure's order."], "caution": "Some of these results are doubtful; see the notes after them.", "values": {"sites": {"Y1": {"Vzz_1e21_V_per_m2": -1.76, "asymmetry": 0.58}, "Y2": {"Vzz_1e21_V_per_m2": -0.75, "asymmetry": 0.9}, "Y3": {"Vzz_1e21_V_per_m2": -2.68, "asymmetry": 0.17}, "Y4": {"Vzz_1e21_V_per_m2": -0.58, "asymmetry": 0.49}, "Ni1": {"Vzz_1e21_V_per_m2": -3.16, "asymmetry": 0.51, "isotope": "61Ni", "quadrupole_coupling_size_MHz": 12.4, "highest_NQR_line_MHz": 6.45}, "Ni2": {"Vzz_1e21_V_per_m2": -4.35, "asymmetry": 0.0, "isotope": "61Ni", "quadrupole_coupling_size_MHz": 17.0, "highest_NQR_line_MHz": 8.51}, "Ni3": {"Vzz_1e21_V_per_m2": 3.47, "asymmetry": 0.86, "isotope": "61Ni", "quadrupole_coupling_size_MHz": 13.6, "highest_NQR_line_MHz": 7.59}, "Al": {"Vzz_1e21_V_per_m2": 2.41, "asymmetry": 0.26, "Vzz_axis": "along a", "isotope": "27Al", "quadrupole_coupling_size_MHz": 8.55, "highest_NQR_line_MHz": 2.53}}}, "structure": {"cell": {"a": 3.795, "b": 4.3, "c": 10.414}, "sites": [["Y", "1a", 0, 0, 0], ["Y", "1b", 0, 0.5, 0.3045], ["Y", "1c", 0.5, 0, 0.5129], ["Y", "1d", 0.5, 0.5, 0.7757], ["Ni", "1a", 0, 0, 0.7096], ["Ni", "1b", 0, 0.5, 0.5788], ["Ni", "1c", 0.5, 0, 0.2162], ["Al", "1d", 0.5, 0.5, 0.0845]], "relaxed_in": "r²SCAN", "starting_structure": "a calculated one from the Alexandria database"}, "ground_state": {"method": "r²SCAN", "program": "our DFT code", "energy_above_hull_meV_per_atom": 58, "magnetic_order": "none"}, "notes_on_the_results": {"notes": ["By Löwdin's projections, Al's p orbital along the axis of Vzz holds 0.77 electrons, and the two across it 0.93 each on average. These counts move charge from anions to cations, so they compare only between sites with like neighbours, and to about 0.03 electron. In our tests an imbalance of under 0.2 electron followed the gradient poorly.", "The gradient at Ni1, Ni2 and Ni3 is less sure than the known error says. In our repeats of gradients over 0.3 × 10²¹ V/m² that passed our other checks, our DFT code's and VASP's sizes differed by over a quarter at 17 of 48 sites of Ni and 12 of 44 of Ir, against 4% of all others.", "At Y1, Y2, Y3, Y4, Ni1, Ni2 and Ni3, a coarser mesh of k-points may change the gradient by up to a quarter, or by 0.04 × 10²¹ V/m² where it is small.", "Where the asymmetry is near 1, Vzz's sign and axis say little."]}, "run_times": {"this_property": ["Our DFT code, r²SCAN single point with electric field gradients, 2 runs (8 atoms): 30 s (1,120 k-points) and 48 s (2,352 k-points) on 16 vCPUs (AMD EPYC).", "Our DFT code, r²SCAN single point (8 atoms, 528 k-points): 63 s on 4 vCPUs (AMD EPYC).", "Together these used 25 vCPU-minutes."]}}